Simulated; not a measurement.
{"formula": "CaCuSF", "space_group": "P4/nmm", "property": "point defect", "of": {"defect": "Cu vacancy"}, "method": {"name": "HSE06 supercell at one k-point, with the atoms held where r²SCAN left them after a search in PBEsol, and corrected for its size", "program": "VASP 6.6.1, with our DFT code for the band gap and the permittivities, and pydefect 0.10.1 for the correction"}, "notes": ["Charges from +1 to −1 were calculated, in a supercell of 64 atoms whose images lie 10.7 Å apart. There, at one mean-value k-point, away from Γ, VASP relaxed seven defect structures with PBEsol, and then, with r²SCAN, the best at each charge that the defect held. A relaxation stops, often at its first step in the second functional, once it is predicted to gain under 4 meV more in the first or 8 meV in the second, and that gain is counted. One that runs out of steps may have up to 50 meV left. The size correction (after Kumagai and Oba) uses a static permittivity of 12.2 to 14.8 by axis.", "The remaining notes are on the crystal's structure and ground state.", "r²SCAN puts Cu's and Ag's filled d levels too high, so such a compound's gap is typically 0.6 to 1.1 eV too narrow, and can close."], "caution": "Some of these results are doubtful; see the notes after them.", "structure": {"origin_choice": 2, "cell": {"a": 3.784, "c": 8.382}, "sites": [["Ca", "2c", 0.25, 0.25, 0.3402], ["Cu", "2a", 0.75, 0.25, 0], ["S", "2c", 0.25, 0.25, 0.8247], ["F", "2b", 0.75, 0.25, 0.5]], "relaxed_in": "r²SCAN", "starting_structure": "a calculated one, made by putting other elements into a structure from the Materials Project or the Crystallography Open Database and relaxing it with the learned potential PET-OMat"}, "values": {"host_band_gap_eV": 2.9, "stable_charges": [0, -1], "transition_levels": [{"charges": "0/-1", "above_valence_band_eV": 0.11, "below_conduction_band_eV": 2.79, "kind": "shallow acceptor"}]}, "ground_state": {"method": "r²SCAN", "program": "our DFT code", "energy_above_hull_meV_per_atom": 3, "magnetic_order": "none"}, "notes_on_the_results": {"notes": ["VASP then ran HSE06 on two of the defect's structures and on the perfect cell, with the atoms held. Those are the states that were stable in r²SCAN or might become so, and the hybrid hasn't tested any other charge. The valence-band top is the perfect cell's highest level, moved by r²SCAN's step from its k-point to the true top, and the gap of 2.9 eV is HSE06's by our DFT code.", "As the Fermi level rises through the gap, the defect's charge goes from 0 to −1. (0/−1) is shallow: no deeper state of its hole was found, and a hydrogen-like model with a calculated band mass of 1.6 free-electron masses binds it by roughly 0.11 eV. No positive state was found to be stable in the gap.", "Counting from the valence-band top, the study from r²SCAN's energies, in the same gap, has (0/−1) shallow, about 0.11 eV from the valence-band top by a hydrogen-like model.", "At a charge of −1, its 4 nearest S (at first 2.40 Å away) move about 0.05 Å outwards, and its 4 nearest Cu (at first 2.68 Å away) move about 0.1 Å inwards.", "In HSE06 some of the charge is in a band at a charge of 0, so that state is left out.", "These further numbers aren't settled. A state at a charge of 0 isn't counted, since some of the charge is in a band. If it is counted, then by HSE06's own states, at 0 and −1, (0/−1) lies 0.23 eV above the valence-band top. The energy of so spread a hole depends on the cell. At its one k-point, the perfect crystal's highest filled level lies 0.09 eV below the valence-band top, and the hole gains up to 0.14 eV by exchange with itself.", "A shallow level's depth isn't the hybrid's own, since the model takes its mass and permittivity from the study in r²SCAN. HSE06 often makes so wide a gap too narrow, by a few tenths of an eV or, in the widest, by over 2 eV, so levels may lie further from one edge or both than is given, and one just inside the true gap may be missed."], "on_the_method": {"known_error": "This sort of defect wasn't checked systematically, but donors' levels deeper than 0.1 eV were 0.3 eV from measured ones on average, and anion vacancies' 0.5 eV."}}, "run_times": {"this_property": ["Our DFT code, r²SCAN single point (8 atoms, 72 k-points): 7 s on 4 vCPUs (AMD EPYC).", "Our DFT code, HSE06 single point (8 atoms, 72 k-points): 14 s on 16 vCPUs (AMD EPYC).", "Our DFT code, r²SCAN single point with band energies (8 atoms, 144 k-points, bands at 4 k-points): 9 s on 4 vCPUs (AMD EPYC).", "Our DFT code, r²SCAN DFPT Γ-point phonons, permittivity and Born charges with their ground state (8 atoms, 128 k-points, further k-points of its own for the field's response): 27 s on 16 vCPUs (AMD EPYC).", "pydefect, finite-size charge corrections, 8 runs: 1 to 3 s each on 4 vCPUs (AMD EPYC), summing to 12 s.", "Its runs, timed or not, include those on the perfect crystal, and the semilocal search for the defect's structures."]}}